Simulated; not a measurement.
{"step": "CH3C(C)C(CH)CH3* → CH3C(C)C(C)CH3* + H*", "face": "CsCl-type RuSi(110)", "about": "Part of a network of reactions for the thermal atomic layer deposition of RuSi on itself. The slab was cut from the crystal at rev-vdW-DF2's lattice (a = 2.931 Å), and is 6.3 Å thick, with its lowest 50% of atoms held and Ru and Si outermost. In rev-vdW-DF2 it had the lowest surface energy of 8 endings of 5 low-index faces that aren't polar, each in its smallest cell, at chemical potentials midway between those of the film's equilibria with its two neighbouring solids. In rev-vdW-DF2's tests of this slab with Cl, CO and an adatom, a finer k-mesh than the energies' moved an energy of adsorption by up to 0.03 eV (1.5%), a wider cell (where the site was the same) by 0.02 eV (1.1%), and more held layers by 0.04 eV (2.2%), where the percentages are of those energies' mean size. The film is taken to be this form of the crystal, though it may grow in another, or be amorphous.", "method": "Plane-wave PAW DFT in our DFT code. rev-vdW-DF2 made the structures and vibrations, from starts that learned potentials proposed, and r²SCAN+rVV10, optB88-vdW and RPBE are single points on those structures. optB88-vdW is close kin to rev-vdW-DF2, so their agreement shows little, and RPBE has no dispersion, so it binds large fragments too weakly. A star marks what is adsorbed. Each fragment is alone in its cell on a clean face, where a film that grows is crowded and rough. Energies are electronic, with no zero-point energy unless they say so. The slab is Ru32Si32, with its lowest 32 atoms held, in a cell of 0.97 nm² by 25 Å, with a dipole correction. Its k-mesh is 2×2 shifted for structures and 3×3 for energies, which are extrapolated from a Gaussian smearing of 0.2 eV. Each energy had a search for lower electronic states. rev-vdW-DF2's also tested for a magnet, and the other methods have spin only where it found one. Wavenumbers are with the slab held still, so by the reduced mass the stretch of a bond to one of its atoms is too low, by up to about half where that atom is much the lighter. Reactants and products are each at their lowest found, and apart, from runs that aren't among those timed here. Atoms count as bonded within 1.22 times the sum of their covalent radii plus 0.1 Å, and hollows of different stacking aren't told apart.", "search": "The learned potential PET-MAD began 18 scans and 40 guesses with the bonds half made, and refined the lowest, which it also tried at 24 other places. Another learned potential climbed from 32 copies of the lowest tops. DFT tried 2 of the lowest paths, and a lower one may exist. Moves between sites and conformers are taken to be faster than the step. One calculator jumped between all these structures, which is the likely cause of any warning on its trajectory's energy.", "known_errors": ["Against 15 barriers of small molecules on Ru, Rh, Ir and NiAl, derived from measurements (three are those of functionals that match molecular beams, one of them RPBE), the mean absolute error was 0.41 eV (46% of the mean size) in rev-vdW-DF2, 0.50 (55%) in r²SCAN+rVV10, 0.35 (39%) in optB88-vdW and 0.16 (18%) in RPBE. On average rev-vdW-DF2 put the 7 from the gas 0.56 eV (77%) too low, the 5 splittings on the surface 0.29 eV (31%) too low and the 3 recombinations 0.28 eV (22%) too high. In rev-vdW-DF2, 29 differences between them of over 0.2 eV (0.87 on average) were 58% off, and 86% had the right sign. So rev-vdW-DF2 missed our pass mark (0.2 eV and 25%, with differences under 50% off and 85% right in sign). RPBE met it. Trends between faces are barely tested. No measured case had a halogen, a precursor or a large ligand, or was on Mo or a silicide.", "A random 162 steps were searched again on PET-MAD alone, about three times as hard and from another seed. In rev-vdW-DF2 its top was over 0.1 eV lower (about 14% of a typical barrier) in 24, and that much higher in 11. Only 10 of the lower ones were converged saddles that lead to the products, and those were at most 0.5 eV lower.", "As a test of the program alone, VASP made r²SCAN+rVV10 single points on the same structures for 1099 steps of smaller fragments without spin. Its barriers differed from our DFT code's by a mean 0.004 eV (0.6% of their mean size), and by at most 0.03."], "outcome": "The top is a saddle that was converged on DFT's forces, with a negative curvature along its mode. DFT relaxations from its two sides gave the structures before and after it. Those could stop at 0.05 eV/Å, so either may be a shelf and no true minimum.", "top_above_the_reactants_eV": {"rev-vdW-DF2": 0.35, "r²SCAN+rVV10": 0.4, "optB88-vdW": 0.4, "RPBE": 0.41, "range": "0.06 eV, 15% of their mean size (0.05 eV without RPBE)"}, "reaction_energy_eV": {"rev-vdW-DF2": 0.0, "r²SCAN+rVV10": 0.04, "optB88-vdW": 0.02, "RPBE": 0.04, "range": "0.04 eV, of values near zero (0.04 eV without RPBE)", "signs": "too near zero to tell"}, "rates": {"about": "By transition-state theory, at kT/h over the highest in free energy of the top and the two sides, with no tunnelling, diffusion or count of equivalent paths. Where two fragments meet, a constant is per site, and is to be multiplied by both coverages. The adsorbate's atoms vibrate harmonically on a rigid slab, with imaginary modes and those under 50 cm⁻¹ raised to that, which understates the entropy of what is loosely bound.", "°C": [200, 300, 400], "forward": {"rev-vdW-DF2_zero_point_change_to_the_top_eV": -0.11, "rev-vdW-DF2_prefactor_over_the_top_at_300_°C_per_s": "1.0e+13", "log10_rate_constant_per_s": {"rev-vdW-DF2": [10.4, 10.9, 11.3], "r²SCAN+rVV10": [9.9, 10.5, 10.9], "optB88-vdW": [9.9, 10.5, 10.9], "RPBE": [9.8, 10.4, 10.9], "range": [0.6, 0.5, 0.4], "range_without_RPBE": [0.5, 0.4, 0.4]}}, "backward": {"rev-vdW-DF2_zero_point_change_to_the_top_eV": 0.0, "rev-vdW-DF2_prefactor_over_the_top_at_300_°C_per_s": "5.1e+12", "log10_rate_constant_per_s": {"rev-vdW-DF2": [9.0, 9.6, 10.1], "r²SCAN+rVV10": [8.9, 9.6, 10.1], "optB88-vdW": [8.6, 9.3, 9.9], "RPBE": [8.8, 9.5, 10.0], "range": [0.4, 0.3, 0.2], "range_without_RPBE": [0.4, 0.3, 0.2]}}}, "in_rev-vdW-DF2": {"apart": {"CH3C(C)C(CH)CH3*": "C to 2 Ru and 1 Si (×2); C to 1 Ru (×2)", "CH3C(C)C(C)CH3*": "C to 2 Ru and 1 Si (×2); C to 1 Ru (×2)", "H*": "H to 1 Ru"}, "along_the_path": {"before": {"eV_against_the_top_on_the_structures_mesh": -0.38, "parting_C8–H9_Å": 1.15, "bonded": "C to 2 Ru and 1 Si (×2); C to 1 Ru (×2)"}, "top": {"eV_against_the_top_on_the_structures_mesh": 0.0, "parting_C8–H9_Å": 1.65, "bonded": "C to 2 Ru and 1 Si (×2); C to 1 Ru (×2); H to 1 Ru"}, "after": {"eV_against_the_top_on_the_structures_mesh": -0.3, "parting_C8–H9_Å": 2.53, "bonded": "C to 2 Ru and 1 Si (×2); C to 1 Ru (×2); H to 1 Ru"}}, "at_the_top": {"bonds_to_the_slab_Å": {"C1–Si(s)": [1.82], "C1–Ru(s)": [2.08, 2.14], "C2–Ru(s)": [2.31], "C7–Ru(s)": [2.29], "C8–Si(s)": [1.84], "C8–Ru(s)": [2.12, 2.12], "H9–Ru(s)": [1.67]}, "own_bonds_Å": {"C1–C2": 1.43, "C2–C3": 1.51, "C2–C7": 1.44, "C7–C8": 1.45, "C7–C10": 1.51}, "bader_charge_e": -1.92, "bader_charges_e": {"C1": -1.04, "C2": -0.02, "C3": 0.02, "C7": -0.03, "C8": -0.95, "C10": 0.02}, "work_function_eV": {"clean": 5.14, "with_it": 4.14}, "d_band_centre_of_the_bonded_atoms_when_clean_eV": -1.33, "largest_move_of_a_slab_atom_Å": 0.31, "wavenumbers_cm-1": "761i 96 106 139 173 201 304 320 341 398 475 507 543 561 586 604 678 828 977 986 993 1007 1076 1241 1310 1327 1347 1359 1412 1427 1429 1444 1831 2934 2940 2987 2995 3039 3040", "structure_Å": "C1 0.00 0.00 1.07; C2 0.92 0.22 2.14; C3 1.11 -0.86 3.18; H4 2.13 -1.28 3.17; H5 0.95 -0.44 4.19; H6 0.39 -1.67 3.01; C7 1.78 1.38 2.17; C8 1.70 2.38 1.13; H9 2.97 3.35 1.54; C10 2.84 1.44 3.24; H11 2.35 1.56 4.23; H12 3.52 2.28 3.09; H13 3.44 0.52 3.29; Si(s) -1.18 0.91 0.02; Ru(s) 1.78 0.57 0.03; Ru(s) -0.01 -1.72 -0.11; Si(s) 0.47 3.21 0.04; Ru(s) 3.35 3.01 -0.05"}}, "run_times": ["a search for a fragment's poses with the learned potential PET-MAD (77 atoms): 487 s on 16 vCPUs (AMD EPYC).", "a search for a step's saddles with the learned potential PET-MAD (77 atoms): 489 s on 16 vCPUs (AMD EPYC).", "rev-vdW-DF2 search for a saddle and its ends in our DFT code, with the learned potential PET-MAD choosing the steps (77 atoms): 809 s on 16 vCPUs (Intel Xeon).", "rev-vdW-DF2 relaxation of a slab in our DFT code (64 atoms): 22 s on 16 vCPUs (AMD EPYC).", "rev-vdW-DF2 single point on a slab in our DFT code, with a search for lower electronic states, 3 runs (64 to 77 atoms): 13 to 367 s each on 16 vCPUs (AMD EPYC, Intel Xeon).", "r²SCAN+rVV10 single point on a slab in our DFT code, with a search for lower electronic states, 2 runs (64 to 77 atoms): 79 to 102 s each on 16 vCPUs (AMD EPYC).", "optB88-vdW single point on a slab in our DFT code, with a search for lower electronic states, 2 runs (64 to 77 atoms): 22 to 32 s each on 16 vCPUs (AMD EPYC).", "RPBE single point on a slab in our DFT code, with a search for lower electronic states, 2 runs (64 to 77 atoms): 19 to 30 s each on 16 vCPUs (AMD EPYC).", "searches for saddles and their ends with a learned potential, and not DFT (77 atoms): 18 s on one shared H100.", "rev-vdW-DF2 force constants of an adsorbate by finite differences in our DFT code, 3 runs (77 atoms): 337 to 945 s each on 16 vCPUs (AMD EPYC, Intel Xeon)."]}